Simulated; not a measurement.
{"formula": "Ba6P2Br3Cl", "space_group": "C2/m", "property": "plasma frequency and Fermi velocity", "method": {"name": "r²SCAN+rVV10", "program": "The DFT code and BoltzTraP2 26.3.1", "known_error": "In our tests on 28 metals, its plasma frequencies missed the measured ones by 13% in the median and were mostly too high, most of all in the magnets Fe and FeSn, at 1.7 and 2.6 times the measured."}, "notes": ["BoltzTraP2 interpolated the bands from 2799 irreducible k-points. The sums over the Fermi surface are at 300 K, without spin–orbit coupling. The plasma frequency is Drude's, unscreened. All electrons are taken to have one mean free path λ, which isn't calculated. Correlations that make electrons heavier are left out."], "values": {"plasma_frequency_eV": 2.85, "rms_fermi_velocity_1e5_m_per_s": 5.55, "resistivity_times_mean_free_path_1e-16_ohm_m2": 34.9, "lowest_plasma_frequency_eV": 2.75, "highest_plasma_frequency_eV": 2.96, "resistivity_times_mean_free_path_along_best_axis_1e-16_ohm_m2": 32.5, "resistivity_times_mean_free_path_along_worst_axis_1e-16_ohm_m2": 36.5}, "structure": {"cell": {"a": 20.293, "b": 4.626, "c": 9.283, "beta": 104.79}, "sites": [["Ba", "4i", 0.1642, 0, 0.6006], ["Ba", "4i", 0.1738, 0, 0.0651], ["Ba", "4i", 0.493, 0, 0.2537], ["P", "4i", 0.3373, 0, 0.1754], ["Br", "2a", 0, 0, 0], ["Br", "4i", 0.3341, 0, 0.6678], ["Cl", "2c", 0, 0, 0.5]], "relaxed_in": "r²SCAN+rVV10", "starting_structure": "a calculated one from the Alexandria database"}, "ground_state": {"method": "r²SCAN+rVV10", "program": "dft", "energy_above_hull_meV_per_atom": 18, "magnetic_order": "none"}, "notes_on_the_results": {"notes": ["The plasma frequency is 2.96 eV at 4° from the normal to the ab plane, 2.84 at 4° from a and 2.75 along b, with a root mean square of 2.85. On their own k-mesh, these sums have 0.35 states per eV and atom at the Fermi level.", "The resistivity times λ is 32.5 × 10⁻¹⁶ Ω m² at 4° from the normal to the ab plane, 35.9 at 4° from a and 36.5 along b, with a harmonic mean of 34.9."]}, "run_times": {"this_property": ["r²SCAN+rVV10 single point with band energies, 9 runs (12 atoms, 135 k-points): from 16 s (bands at 144 k-points) to 56 s (bands at 2,799 k-points) on 16 vCPUs, summing to 5.0 min.", "BoltzTraP2, band interpolation and Boltzmann transport, 5 runs (12 atoms, 4 bands): from 2 s (58 irreducible k-points) to 33 s (2,799 irreducible k-points) on 4 vCPUs (Intel Xeon), summing to 46 s.", "Together these used 83 vCPU-minutes."]}}